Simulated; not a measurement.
{"formula": "CeO2", "space_group": "Fm-3m", "property": "the gap and the moments in HISS, a hybrid with two range separations", "method": {"name": "a middle-range hybrid, starting from the crystal as relaxed in r²SCAN", "program": "dft", "run_in": "HISS", "in_general": "HISS has exact exchange only at middle range (Lucero et al., 2012). Spin–orbit coupling and zero-point motion are left out. Allowing for those, in our tests it usually beat HSE06 in main-group semiconductors above 1.5 eV (tetrahedral ones mostly within 0.3), copper and silver halides, and wide-gap ionic crystals, though there it stays too narrow. Narrower gaps were too wide, and transition-metal oxides' by up to 3 eV. The DFT code gives the levels and the moments, and our own scripts find the band edges among them.", "caveats": ["The authors of HISS fitted its three parameters partly to the band gaps of a small set of solids, and this crystal may have been among them."]}, "notes": ["The DFT code calculated the crystal as relaxed in r²SCAN, with no atom moved, in HISS, which has exact exchange only at middle range, on PBE: at most 36%, where two electrons are 0.8 Å apart, and none where they meet or are far apart."], "values": {"band_gap_by_HISS_in_eV": 4.16, "excess_of_the_least_direct_gap_over_the_band_gap_by_HISS_in_eV": 0.17}, "structure": {"cell": {"a": 5.438}, "sites": [["Ce", "4a", 0, 0, 0], ["O", "8c", 0.25, 0.25, 0.25]], "relaxed_in": "r²SCAN", "starting_structure": "a measured one from the Crystallography Open Database"}, "notes_on_the_results": {"notes": ["Band gap (HISS): 4.16 eV, indirect, from a point near k = (0.53, 0.53, 0) to L. The least direct gap is 4.33 eV, at a point near k = (0.56, 0.56, 0). r²SCAN's own gap is 2.20 eV, and its least direct gap is 2.30 eV. Here k is in the reciprocal axes of the conventional cell."]}, "run_times": {"this_calculation": ["HISS single point with band energies (3 atoms, 6×6×6 k-mesh, bands at 4 k-points): 25 s on 16 vCPUs (Intel Xeon)."]}}